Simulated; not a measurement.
{"material": "La5Pb3As", "space_group": "P6_3/mcm (193)", "method": "Plane-wave PAW DFT in our DFT code, on a perfect, fully ordered crystal, which may really be disordered, or stable only at another pressure or temperature. The main method, r²SCAN, relaxed it at 0 K within its space group, and searched its primitive cell for a lower electronic or magnetic state. Its Fermi surface is in r²SCAN, PBEsol, LAK (the meta-GGA of Lebeda, Aschebrock and Kümmel), HSE06 and r²SCAN with spin–orbit coupling, all from that structure and any moments, with no further search. Spin–orbit coupling is left out unless it's named. The interpolated bands were cut into sheets at a row of energies, for a thermal mean at 295 K, and Chambers's formula was summed over the electrons' semiclassical orbits on them, without magnetic breakdown. Except in any section on phonons, the scattering isn't calculated. Every state is assumed to have either the same mean free path λ or the same relaxation time, whose size then cancels from the weak-field Hall coefficient. The Hall tensors for assumed scattering in r²SCAN, PBEsol, LAK, HSE06 and r²SCAN with spin–orbit coupling, at 295 K, and any bands' parts of them, come instead from further runs, in which our own code summed the weak-field limit of Chambers's formula over the sheets' triangles, with no orbits. Those sheets were cut at the usual accuracy.", "definitions": "The Hall tensor R is that of E = (R B) × J, and is negative for electrons. Its mean is a third of its trace. The Hall density is 1/|eR|, from that mean, and counts the carriers only for a single round pocket. ρλ is the resistivity times an equal path, and its mean is that of the mean conductivity. The Hall mobility is the size of the mean R over the mean resistivity, so in an anisotropic metal it mixes directions. It's left out where the anisotropy is extreme, or puts it above the mobility for every choice of axes. The ballistic conductance is per area of the named plane. x lies along a, y in the plane of a and b, and z at right angles to both.", "tests": "Our tests, as shares of a Hall tensor's largest component (or of 0.5e-10 m³/C, if that is more), for assumed scattering: in the main method, finer meshes and sheets moved about 4,000 metals' tensors at 0 K by a median 0.3%, about one in 100 by over 10%, and the worst by 56%. Our own sum over the triangles stands in for the orbits where the usual sheets failed, where ρλ differs over tenfold between directions, or where the tensors at 0 and 295 K lie very far apart. In PBEsol, VASP with BoltzTraP2 repeated 131 cells of up to 8 atoms within a median 2.5% for equal paths and 5% for equal times, though a tenth were over about 20% off, and the worst 73%. The finer settings moved the mean transverse magnetoresistance at 100 T nm by a median 0.3% of itself and up to 20%, where it's over 0.001%. HSE06's k-mesh is twice as coarse as the others', and neither it nor the phonons' meshes were tested.", "lab_check": "Our Hall coefficients missed their lab check, which was fixed beforehand for equal paths. In 15 nonmagnetic compounds at room temperature, two of them silicides and none an aluminide, the main method's differed from the measured ones by a median 59%, with one sign wrong, and 5 of 14 elements' signs were wrong too. For equal times the compounds' differed by 57%, with no sign wrong. With the phonons' own scattering they differed by 39%, with no sign wrong, in the 14 that gave a value. Most of the measurements are of films or were read off figures, and three doubtful ones were left out. Other studies of three of our worst misses, which we looked for only afterwards, differ from those used by up to tenfold and lie nearer to ours, so these figures may overstate our errors up to twofold.", "series": ["Crystals in P6_3/mcm with 4+6 La, 6 Pb and 2 X in the primitive cell: Hall coefficients"], "doubts": ["Some of these results are doubtful; see the notes after them."], "with_the_phonons'_scattering": "Its phonons weren't calculated, so its stability is unchecked too.", "Hall_coefficient_at_295_K_for_assumed_scattering_1e-10_m3_C": {"r²SCAN": {"equal_mean_free_paths": {"field along a": 90.8, "field along c": -313.0, "mean": -43.7}, "equal_relaxation_times": {"field along a": 268.0, "field along c": -202.0, "mean": 111.0}}, "PBEsol": {"equal_mean_free_paths": {"field along a": 20.1, "field along c": -273.0, "mean": -77.7}, "equal_relaxation_times": {"field along a": 46.3, "field along c": -284.0, "mean": -64.0}}, "LAK": {"equal_mean_free_paths": {"field along a": 96.2, "field along c": -283.0, "mean": -30.3}, "equal_relaxation_times": {"field along a": 268.0, "field along c": -241.0, "mean": 98.3}}, "HSE06": {"equal_mean_free_paths": {"field along a": 95.2, "field along c": -352.0, "mean": -53.9}, "equal_relaxation_times": {"field along a": 357.0, "field along c": -205.0, "mean": 170.0}}, "r²SCAN with spin–orbit coupling": {"equal_mean_free_paths": {"field along a": -28.8, "field along c": -543.0, "mean": -200.0}, "equal_relaxation_times": {"field along a": -46.6, "field along c": -592.0, "mean": -229.0}}}, "its_mean_for_equal_paths": {"sign": "All 5 methods with a value have it negative, though they share that assumption.", "range_across_methods_1e-10_m3_C": 170.0, "as_percent_of_their_mean_size": 210.0, "equal_times_give_the_opposite_sign_in": ["r²SCAN", "LAK", "HSE06"]}, "from_that_mean": {"PBEsol": {"sign": "as of electrons", "Hall_density_1e22_per_cm3": 0.0803, "Hall_density_per_atom": 0.0269, "Hall_mobility_for_each_nm_of_path_cm2_V_s": 4.39}, "r²SCAN with spin–orbit coupling": {"sign": "as of electrons", "Hall_density_1e22_per_cm3": 0.0312, "Hall_density_per_atom": 0.0104, "Hall_mobility_for_each_nm_of_path_cm2_V_s": 4.68}}, "by_band_in_r²SCAN_for_equal_paths": {"about": "The bands near the Fermi level, upwards in energy, but for those with next to no part. Two that a screw axis sticks together on a face of the zone count as one.", "bands": [{"percent_of_the_conductivity": 0.0, "part_of_the_mean_Hall_coefficient_1e-10_m3_C": 0.04}, {"percent_of_the_conductivity": 49.4, "part_of_the_mean_Hall_coefficient_1e-10_m3_C": 339.0}, {"percent_of_the_conductivity": 50.6, "part_of_the_mean_Hall_coefficient_1e-10_m3_C": -382.0}, {"percent_of_the_conductivity": 0.0, "part_of_the_mean_Hall_coefficient_1e-10_m3_C": -0.021}]}, "magnetoresistance": {"about": "The rise of the resistivity in a field, in % and to no finer than 0.001, for equal paths. It depends only on the field times the path. A mean is over fields and currents along x, y and z. These values have no lab check.", "transverse_mean": {"r²SCAN": {"100 T nm": 8.6, "1000 T nm": 270.0}, "PBEsol": {"100 T nm": 7.8, "1000 T nm": 200.0}, "LAK": {"100 T nm": 8.3, "1000 T nm": 230.0}, "HSE06": {"100 T nm": 10.0, "1000 T nm": 320.0}, "r²SCAN with spin–orbit coupling": {"100 T nm": 6.6, "1000 T nm": 200.0}}, "longitudinal_mean": {"r²SCAN": {"100 T nm": 2.5, "1000 T nm": 19.0}, "PBEsol": {"100 T nm": 2.9, "1000 T nm": 31.0}, "LAK": {"100 T nm": 2.7, "1000 T nm": 22.0}, "HSE06": {"100 T nm": 2.8, "1000 T nm": 19.0}, "r²SCAN with spin–orbit coupling": {"100 T nm": 1.4, "1000 T nm": 16.0}}, "in_r²SCAN_at_100_T_nm": {"field along x": {"current along x": 3.2, "current along y": 10.0, "current along z": 8.9}, "field along y": {"current along x": 10.0, "current along y": 3.1, "current along z": 8.8}, "field along z": {"current along x": 6.5, "current along y": 6.5, "current along z": 1.2}}}, "Fermi_surface": {"r²SCAN": {"rho_lambda_1e-16_ohm_m2": {"along a": 399.0, "along c": 251.0, "mean": 334.0}, "mean_speed_1e5_m_s": 2.05, "ballistic_conductance_1e15_S_m2": {"(0001)": 0.0266, "(10-10)": 0.0199, "(11-20)": 0.0201, "(10-11)": 0.0241}}, "PBEsol": {"rho_lambda_1e-16_ohm_m2": {"along a": 229.0, "along c": 121.0, "mean": 177.0}, "mean_speed_1e5_m_s": 1.83, "ballistic_conductance_1e15_S_m2": {"(0001)": 0.0521, "(10-10)": 0.0345, "(11-20)": 0.0347, "(10-11)": 0.0473}}, "LAK": {"rho_lambda_1e-16_ohm_m2": {"along a": 318.0, "along c": 229.0, "mean": 282.0}, "mean_speed_1e5_m_s": 1.98, "ballistic_conductance_1e15_S_m2": {"(0001)": 0.0297, "(10-10)": 0.0244, "(11-20)": 0.0246, "(10-11)": 0.0281}}, "HSE06": {"rho_lambda_1e-16_ohm_m2": {"along a": 451.0, "along c": 299.0, "mean": 385.0}, "mean_speed_1e5_m_s": 2.39, "ballistic_conductance_1e15_S_m2": {"(0001)": 0.0226, "(10-10)": 0.0175, "(11-20)": 0.0177, "(10-11)": 0.0207}}, "r²SCAN with spin–orbit coupling": {"rho_lambda_1e-16_ohm_m2": {"along a": 475.0, "along c": 357.0, "mean": 428.0}, "mean_speed_1e5_m_s": 1.51, "ballistic_conductance_1e15_S_m2": {"(0001)": 0.0192, "(10-10)": 0.0163, "(11-20)": 0.0163, "(10-11)": 0.0184}}}, "at_0_K": {"Hall_coefficient_1e-10_m3_C": {"r²SCAN": {"equal_mean_free_paths": {"field along a": 393.0, "field along c": -688.0, "mean": 32.7}, "equal_relaxation_times": {"field along a": 1070.0, "field along c": -387.0, "mean": 587.0}}, "PBEsol": {"equal_mean_free_paths": {"field along a": -237.0, "field along c": -1600.0, "mean": -691.0}, "equal_relaxation_times": {"field along a": 485.0, "field along c": -1320.0, "mean": -116.0}}, "LAK": {"equal_mean_free_paths": {"field along a": 336.0, "field along c": -1470.0, "mean": -267.0}, "equal_relaxation_times": {"field along a": 1190.0, "field along c": -743.0, "mean": 548.0}}, "HSE06": {"equal_mean_free_paths": {"field along a": 383.0, "field along c": -687.0, "mean": 26.4}, "equal_relaxation_times": {"field along a": 1110.0, "field along c": -360.0, "mean": 622.0}}, "r²SCAN with spin–orbit coupling": {"equal_mean_free_paths": {"field along a": -13900.0, "field along c": -3400.0, "mean": -10400.0}, "equal_relaxation_times": {"field along a": -2420.0, "field along c": 4290.0, "mean": -187.0}}}, "largest_change_of_a_component_with_finer_meshes_and_sheets_in_r²SCAN": {"equal_mean_free_paths": {"1e-10_m3_C": 0.89, "percent_of_the_largest_component": 0.1}, "equal_relaxation_times": {"1e-10_m3_C": 2.1, "percent_of_the_largest_component": 0.2}}}, "copper_calculated_likewise": {"Hall_coefficient_at_295_K_1e-10_m3_C": {"with_the_phonons'_scattering": {"r²SCAN": -0.399, "PBEsol": -0.389, "RPBE": -0.477}, "equal_mean_free_paths": {"r²SCAN": -0.357, "PBEsol": -0.358, "LAK": -0.35, "HSE06": -0.375}, "equal_relaxation_times": {"r²SCAN": -0.452, "PBEsol": -0.453, "LAK": -0.444, "HSE06": -0.472}}, "transverse_magnetoresistance_at_100_T_nm_percent": {"r²SCAN": 0.027, "PBEsol": 0.027, "LAK": 0.027, "HSE06": 0.028}}, "structure_in_r²SCAN": {"conventional_cell": {"lengths_A": [9.6817, 9.6817, 7.4163], "angles_deg": [90.0, 90.0, 120.0]}, "primitive_vectors_A": [[9.6817, 0.0, 0.0], [-4.8409, 8.3846, 0.0], [0.0, 0.0, 7.4163]], "fractional_sites": [["La", 0.3333, 0.6667, 0.0], ["La", 0.6667, 0.3333, 0.5], ["La", 0.6667, 0.3333, 0.0], ["La", 0.3333, 0.6667, 0.5], ["La", 0.2415, 0.0, 0.25], ["La", 0.0, 0.2415, 0.25], ["La", 0.7585, 0.7585, 0.25], ["La", 0.7585, 0.0, 0.75], ["La", 0.0, 0.7585, 0.75], ["La", 0.2415, 0.2415, 0.75], ["Pb", 0.5988, 0.0, 0.25], ["Pb", 0.0, 0.5988, 0.25], ["Pb", 0.4012, 0.4012, 0.25], ["Pb", 0.4012, 0.0, 0.75], ["Pb", 0.0, 0.4012, 0.75], ["Pb", 0.5988, 0.5988, 0.75], ["As", 0.0, 0.0, 0.0], ["As", 0.0, 0.0, 0.5]]}, "notes_on_the_results": {"doubts": ["In r²SCAN, PBEsol, LAK, HSE06 and r²SCAN with spin–orbit coupling its Fermi surface is small, so a slight shift of its bands or slight doping could change these values greatly.", "In HSE06 the program found a gap on its coarse mesh, and warned that it may be false.", "The mean Hall coefficient's sign depends on the scattering: r²SCAN's for equal paths is the opposite of that for equal times, and so may be wrong.", "In r²SCAN its bands' parts of the mean Hall coefficient for equal paths nearly cancel, so unequal scattering could change even its sign."]}, "run_times": ["r²SCAN relaxation of the crystal, with a search for lower electronic states, in our DFT code (18 atoms): 752 s on 32 vCPUs (Intel Xeon).", "r²SCAN Fermi sheets at 295 K, with their orbits in a magnetic field, in our DFT code (18 atoms): 157 s on 16 vCPUs (Intel Xeon).", "r²SCAN Fermi sheets at 0 K, with their orbits in a magnetic field, in our DFT code, 2 runs (18 atoms): 62 to 144 s each on 16 vCPUs (Intel Xeon).", "PBEsol Fermi sheets at 295 K, with their orbits in a magnetic field, in our DFT code (18 atoms): 622 s on 16 vCPUs (Intel Xeon).", "PBEsol Fermi sheets at 0 K, with their orbits in a magnetic field, in our DFT code (18 atoms): 70 s on 16 vCPUs (Intel Xeon).", "LAK Fermi sheets at 295 K, with their orbits in a magnetic field, in our DFT code (18 atoms): 241 s on 16 vCPUs (Intel Xeon).", "LAK Fermi sheets at 0 K, with their orbits in a magnetic field, in our DFT code (18 atoms): 68 s on 16 vCPUs (AMD EPYC).", "HSE06 Fermi sheets at 295 K, with their orbits in a magnetic field, in our DFT code (18 atoms): 382 s on 16 vCPUs (Intel Xeon).", "HSE06 Fermi sheets at 0 K, with their orbits in a magnetic field, in our DFT code (18 atoms): 293 s on 16 vCPUs (Intel Xeon).", "r²SCAN with spin–orbit coupling Fermi sheets at 295 K, with their orbits in a magnetic field, in our DFT code (18 atoms): 376 s on 16 vCPUs (AMD EPYC).", "r²SCAN with spin–orbit coupling Fermi sheets at 0 K, with their orbits in a magnetic field, in our DFT code (18 atoms): 184 s on 16 vCPUs (Intel Xeon).", "r²SCAN Fermi sheets at 295 K, for the sum over their triangles, in our DFT code (18 atoms): 188 s on 16 vCPUs (Intel Xeon).", "PBEsol Fermi sheets at 295 K, for the sum over their triangles, in our DFT code (18 atoms): 158 s on 16 vCPUs (AMD EPYC).", "LAK Fermi sheets at 295 K, for the sum over their triangles, in our DFT code (18 atoms): 292 s on 16 vCPUs (Intel Xeon).", "HSE06 Fermi sheets at 295 K, for the sum over their triangles, in our DFT code (18 atoms): 630 s on 16 vCPUs (AMD EPYC).", "r²SCAN with spin–orbit coupling Fermi sheets at 295 K, for the sum over their triangles, in our DFT code (18 atoms): 541 s on 16 vCPUs (AMD EPYC)."]}